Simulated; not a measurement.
{"formula": "LaIrIn", "space_group": "P-62m", "property": "relaxed structure and formation energy", "method": {"name": "r²SCAN", "program": "our DFT code", "known_error": "On alloys and other crystals with few anions or none in our tests, it missed measured formation enthalpies by 0.05 eV per atom and volumes by 1.5% on average. Its competing phases and elements may have used any of our builds. Put on one zero, their energies agreed within 0.13 meV per atom in nine of ten, but about one magnetic run in fifty ended in another state."}, "notes": ["A learned potential took the relaxation's first steps, and DFT finished it. No distortion of lower symmetry was looked for, except any that an order of spins or orbitals brings, so the crystal may be unstable against one.", "The values with spin–orbit coupling rest on a further run, with no atom moved. All the others leave it out. In our tests on six compounds, our DFT code and VASP differed by 0.01 eV per atom on average in the coupling's effect on the formation energy.", "The hull is built from a list of measured and predicted phases of these elements, in the same method. Most of those were relaxed by a learned potential and then loosely by DFT, which in a few left the potential's cell as it was.", "In our tests the cohesive energies of 22 transition metals missed by 0.4 eV per atom on average, and a compound carries its elements' errors in proportion.", "The states at the Fermi level are averaged over about 0.1 eV.", "A label such as Ir1 counts that element's sites, in the structure's order.", "The formation energy is relative to double hcp La, fcc Ir and tetragonal In."], "structure": {"cell": {"a": 7.61, "c": 4.175}, "sites": [["La", "3f", 0.4141, 0, 0], ["Ir", "1a", 0, 0, 0], ["Ir", "2d", "1/3", "2/3", 0.5], ["In", "3g", 0.7554, 0, 0.5]], "relaxed_in": "r²SCAN", "before_relaxation": {"source": "a calculated one from the Alexandria database", "space_group": "P-62m", "cell": {"a": 7.66, "c": 4.167}, "sites": [["La", "3f", 0.413, 0, 0], ["Ir", "1a", 0, 0, 0], ["Ir", "2d", "1/3", "2/3", 0.5], ["In", "3g", 0.7529, 0, 0.5]]}}, "values": {"formation_energy_eV_per_atom": -0.771, "energy_above_hull_meV_per_atom": 0, "cohesive_energy_eV_per_atom": 5.26, "band_gap_eV": 0.0, "states_at_fermi_level_per_eV_per_atom": 0.85, "unenhanced_sommerfeld_coefficient_mJ_per_K2_per_mol_of_atoms": 1.99, "density_g_per_cm3": 10.61, "volume_Å3_per_atom": 23.27, "magnetic_order": "none", "formation_energy_with_spin_orbit_eV_per_atom": -0.756, "band_gap_with_spin_orbit_eV": 0.0, "states_at_fermi_level_with_spin_orbit_per_eV_per_atom": 0.77, "dimensions_of_bonding": 3, "is_polar": false, "nearest_neighbours_Å": {"Ir–In": 2.8, "La–Ir": 3.1}, "neighbours": {"La": "5 Ir (4 at 3.10 and 1 at 3.15 Å), 6 In (2 at 3.33 and 4 at 3.45 Å) and 4 La at 3.97 Å", "Ir1": "6 In at 2.80 Å and 3 La at 3.15 Å", "Ir2": "3 In at 2.93 Å and 6 La at 3.10 Å", "In": "4 Ir (2 at 2.80 and 2 at 2.93 Å), 2 In at 3.22 Å and 6 La (2 at 3.33 and 4 at 3.45 Å)"}, "lowest_mixture_of_other_formulas": [{"formula": "La3Ir2In4", "space_group": "P-6", "share_of_atoms": 0.75, "formation_energy_eV_per_atom": -0.746, "structure_is_by_analogy": true}, {"formula": "LaIr2", "space_group": "Fd-3m", "share_of_atoms": 0.25, "formation_energy_eV_per_atom": -0.781, "structure_is_from": "the Materials Project"}], "energy_above_that_mixture_meV_per_atom": -16}, "notes_on_the_results": {"notes": ["Another structure of this formula, one from Alexandria in space group Pnma, lies 5 meV per atom below the crystal, which counts as a tie, and has nearly the same volume.", "The relaxed crystal is itself among the listed phases, one built by analogy with a form of CeIrIn.", "No lower state came from starting with parallel or opposed spins."]}, "run_times": {"relaxation_and_ground_state": ["The learned potential PET-MAD, first guess at the structure, which DFT may not use (9 atoms): 15 s on 4 vCPUs (Intel Xeon).", "Our DFT code, r²SCAN single point, 14 runs (9 atoms): from 13 s (225 k-points, light settings) to 26 s (588 k-points) on 4 vCPUs (AMD EPYC), summing to 4.8 min.", "Our DFT code, r²SCAN single point, 5 runs (18 atoms, spin-polarised, light settings): from 13 s (5×5×5 k-mesh) to 31 s (180 k-points) on 16 vCPUs (AMD EPYC), summing to 1.7 min.", "Our DFT code, r²SCAN relaxation (9 atoms, 225 k-points, 5 steps): 24 s on 4 vCPUs (AMD EPYC).", "Our DFT code, r²SCAN single point with band energies (9 atoms, 250 k-points, bands at 120 k-points): 13 s on 16 vCPUs (AMD EPYC).", "Our DFT code, r²SCAN single point with density of states (9 atoms, 112 k-points, 896-point k-mesh for the density of states): 23 s on 4 vCPUs (AMD EPYC).", "Our DFT code, r²SCAN+SOC single point with density of states (9 atoms, 112 k-points, 896-point k-mesh for the density of states): 28 s on 16 vCPUs (AMD EPYC).", "Together these used 61 vCPU-minutes."]}}